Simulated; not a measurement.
{"formula": "PdAuZn", "space_group": "Cm", "property": "relaxed structure and formation energy", "method": {"name": "r²SCAN", "program": "dft", "known_error": "On alloys and other crystals with few anions or none in our tests, it missed measured formation enthalpies by 0.05 eV per atom and volumes by 1.5% on average. Its competing phases and elements may have used any of our builds. Put on one zero, their energies agreed within 0.13 meV per atom in nine of ten, but about one magnetic run in fifty ended in another state."}, "notes": ["A learned potential took the relaxation's first steps, and DFT finished it. No distortion of lower symmetry was looked for, except any that an order of spins or orbitals brings, so the crystal may be unstable against one.", "The values with spin–orbit coupling rest on a further run, with no atom moved. All the others leave it out.", "The hull is built from a list of measured and predicted phases of these elements, in the same method. Most of those were relaxed by a learned potential and then loosely by DFT, which in a few left the potential's cell as it was.", "In our tests the cohesive energies of 22 transition metals missed by 0.4 eV per atom on average, and a compound carries its elements' errors in proportion.", "The states at the Fermi level are averaged over about 0.1 eV.", "A label such as Pd1 counts that element's sites, in the structure's order.", "The formation energy is relative to fcc Pd (ferromagnetic in r²SCAN, unlike the real metal; the moments lower that metal by about 10 meV per Pd atom), fcc Au and hcp Zn.", "Our list of phases has no other structure of this formula, so none was compared."], "structure": {"cell": {"a": 8.578, "b": 3.954, "c": 5.572, "beta": 103.74}, "sites": [["Pd", "2a", 0, 0, 0], ["Pd", "2a", 0.3231, 0, 0.6893], ["Au", "2a", 0.3271, 0, 0.1859], ["Au", "2a", 0.6531, 0, 0.3757], ["Zn", "2a", 0.6659, 0, 0.8682], ["Zn", "2a", 0.9851, 0, 0.5243]], "relaxed_in": "r²SCAN", "before_relaxation": {"source": "a calculated one from the Open Quantum Materials Database", "space_group": "Cm", "cell": {"a": 8.672, "b": 4.012, "c": 5.642, "beta": 103.81}, "sites": [["Pd", "2a", 0, 0, 0], ["Pd", "2a", 0.3262, 0, 0.6886], ["Au", "2a", 0.3276, 0, 0.1849], ["Au", "2a", 0.655, 0, 0.377], ["Zn", "2a", 0.6674, 0, 0.8685], ["Zn", "2a", 0.9862, 0, 0.5207]]}}, "values": {"formation_energy_eV_per_atom": -0.376, "energy_above_hull_meV_per_atom": 31, "cohesive_energy_eV_per_atom": 3.37, "band_gap_eV": 0.0, "states_at_fermi_level_per_eV_per_atom": 0.21, "unenhanced_sommerfeld_coefficient_mJ_per_K2_per_mol_of_atoms": 0.5, "density_g_per_cm3": 13.34, "volume_Å3_per_atom": 15.3, "magnetic_order": "none", "formation_energy_with_spin_orbit_eV_per_atom": -0.381, "band_gap_with_spin_orbit_eV": 0.0, "states_at_fermi_level_with_spin_orbit_per_eV_per_atom": 0.22, "dimensions_of_bonding": 3, "is_polar": true, "nearest_neighbours_Å": {"Pd–Zn": 2.62, "Au–Zn": 2.69, "Au–Au": 2.74}, "neighbours": {"Pd1": "5 Zn at 2.62 to 2.95 Å, 5 Au (1 at 2.75, 2 at 2.81 and 2 at 2.95 Å) and 2 Pd at 2.82 Å [cuboctahedron]", "Pd2": "6 Zn at 2.70 to 2.87 Å, 4 Au (1 at 2.76 and 3 at 2.81 Å) and 2 Pd at 2.82 Å [cuboctahedron]", "Au1": "3 Au (1 at 2.74 and 2 at 2.83 Å), 5 Pd (1 at 2.75, 1 at 2.76 and 3 at 2.81 Å) and 4 Zn (2 at 2.79 and 2 at 2.84 Å) [cuboctahedron]", "Au2": "5 Zn at 2.69 to 2.86 Å, 3 Au (1 at 2.74 and 2 at 2.83 Å) and 4 Pd (2 at 2.81 and 2 at 2.95 Å) [cuboctahedron]", "Zn1": "6 Pd at 2.64 to 2.87 Å, 4 Au (1 at 2.72, 2 at 2.79 and 1 at 2.86 Å) and 2 Zn at 2.93 Å [cuboctahedron]", "Zn2": "5 Pd at 2.62 to 2.95 Å, 5 Au (2 at 2.69, 1 at 2.77 and 2 at 2.84 Å) and 2 Zn at 2.93 Å [cuboctahedron]"}, "lowest_mixture_of_other_formulas": [{"formula": "PdAu2Zn", "space_group": "P4/mmm", "share_of_atoms": 0.667, "formation_energy_eV_per_atom": -0.312, "structure_is_from": "Alexandria"}, {"formula": "PdZn", "space_group": "P4/mmm", "share_of_atoms": 0.333, "formation_energy_eV_per_atom": -0.596, "structure_is_from": "the Materials Project"}], "energy_above_that_mixture_meV_per_atom": 31}, "notes_on_the_results": {"notes": ["No lower state came from starting with parallel spins."]}, "run_times": {"relaxation_and_ground_state": ["The learned potential PET-MAD, first guess at the structure, which DFT may not use (6 atoms): 16 s on 4 vCPUs (AMD EPYC).", "r²SCAN single point, 5 runs (6 atoms): from 11 s (384 k-points, light settings) to 31 s (972 k-points) on 4 vCPUs (AMD EPYC), summing to 97 s.", "r²SCAN relaxation, 2 runs (6 atoms): 13 s (450 k-points, 5 steps) and 21 s (972 k-points, 6 steps) on 16 vCPUs (AMD EPYC).", "r²SCAN single point with band energies (6 atoms, 480 k-points, bands at 614 k-points): 21 s on 16 vCPUs (AMD EPYC).", "r²SCAN single point with density of states (6 atoms, 240 k-points, 1,920-point k-mesh for the density of states): 12 s on 16 vCPUs (AMD EPYC).", "r²SCAN+SOC single point with density of states (6 atoms, 240 k-points, 1,920-point k-mesh for the density of states): 38 s on 16 vCPUs (AMD EPYC).", "Together these used 36 vCPU-minutes."]}}